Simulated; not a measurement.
{"formula": "Cs3CdH5", "space_group": "I4/mcm", "property": "electric field gradients and quadrupole couplings", "method": {"name": "r²SCAN", "program": "dft", "known_error": "In our tests on 74 crystals, 83 quadrupole couplings of various elements lay typically 10% from the measured ones, and within 25% four times in five, though small ones can be far off."}, "notes": ["The gradients are for atoms at rest. Vzz is the tensor's principal value of largest size. A coupling is the size of eQVzz/h, for the isotope's tabulated quadrupole moment Q (Stone, IAEA, INDC(NDS)-0833, 2021). A site's number counts its element's sites in the structure's order.", "Our tests had no ²H.", "The remaining notes are on the crystal's structure and ground state.", "The gap in r²SCAN is typically 20 to 30% too narrow, by our tests."], "structure": {"cell": {"a": 8.376, "c": 12.7}, "sites": [["Cs", "4a", 0, 0, 0.25], ["Cs", "8h", 0.1797, 0.6797, 0], ["Cd", "4b", 0, 0.5, 0.25], ["H", "4c", 0, 0, 0], ["H", "16l", 0.1243, 0.6243, 0.3365]], "relaxed_in": "r²SCAN", "starting_structure": "a calculated one from the Materials Project"}, "values": {"sites": {"Cs1": {"Vzz_1e21_V_per_m2": -3.47, "asymmetry": 0.0, "Vzz_axis": "along c (towards a neighbouring H)", "isotope": "133Cs", "quadrupole_coupling_size_MHz": 0.288, "highest_NQR_line_MHz": 0.062}, "Cs2": {"Vzz_1e21_V_per_m2": -5.34, "asymmetry": 0.15, "Vzz_axis": "at right angles to c", "isotope": "133Cs", "quadrupole_coupling_size_MHz": 0.443, "highest_NQR_line_MHz": 0.095}, "Cd": {"Vzz_1e21_V_per_m2": -2.02, "asymmetry": 0.0}, "H1": {"Vzz_1e21_V_per_m2": -0.018, "asymmetry": 0.0, "isotope": "2H", "quadrupole_coupling_size_MHz": 0.0012, "highest_NQR_line_MHz": 0.0009}, "H2": {"Vzz_1e21_V_per_m2": 0.56, "asymmetry": 0.01, "isotope": "2H", "quadrupole_coupling_size_MHz": 0.039, "highest_NQR_line_MHz": 0.029}}}, "ground_state": {"method": "r²SCAN", "program": "dft", "energy_above_hull_meV_per_atom": 0, "magnetic_order": "none"}, "run_times": {"this_property": ["r²SCAN single point with electric field gradients (18 atoms, 5×5×5 k-mesh): 9 s on 4 vCPUs (AMD EPYC)."]}}